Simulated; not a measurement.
{"formula": "Hf3Pd5", "space_group": "P4/mmm", "property": "relaxed structure and formation energy", "method": {"name": "r²SCAN", "program": "dft", "known_error": "On alloys and other crystals with few anions or none in our tests, it missed measured formation enthalpies by 0.05 eV per atom and volumes by 1.5% on average. Its competing phases and elements may have used any of our builds. Put on one zero, their energies agreed within 0.13 meV per atom in nine of ten, but about one magnetic run in fifty ended in another state."}, "notes": ["A learned potential took the relaxation's first steps, and DFT finished it. No distortion of lower symmetry was looked for, except any that an order of spins or orbitals brings, so the crystal may be unstable against one.", "The values with spin–orbit coupling rest on a further run, with no atom moved. All the others leave it out.", "The hull is built from a list of measured and predicted phases of these elements, in the same method. Most of those were relaxed by a learned potential and then loosely by DFT, which in a few left the potential's cell as it was.", "In our tests the cohesive energies of 22 transition metals missed by 0.4 eV per atom on average, and a compound carries its elements' errors in proportion.", "The states at the Fermi level are averaged over about 0.1 eV.", "A label such as Hf1 counts that element's sites, in the structure's order.", "The formation energy is relative to hcp Hf and fcc Pd (ferromagnetic in r²SCAN, unlike the real metal; the moments lower that metal by about 10 meV per Pd atom).", "Our list of phases has no other structure of this formula, so none was compared."], "values": {"formation_energy_eV_per_atom": -0.797, "energy_above_hull_meV_per_atom": 0, "cohesive_energy_eV_per_atom": 5.75, "band_gap_eV": 0.0, "states_at_fermi_level_per_eV_per_atom": 0.44, "unenhanced_sommerfeld_coefficient_mJ_per_K2_per_mol_of_atoms": 1.03, "density_g_per_cm3": 12.9, "volume_Å3_per_atom": 17.17, "magnetic_order": "none", "formation_energy_with_spin_orbit_eV_per_atom": -0.799, "band_gap_with_spin_orbit_eV": 0.0, "states_at_fermi_level_with_spin_orbit_per_eV_per_atom": 0.43, "dimensions_of_bonding": 3, "is_polar": false, "nearest_neighbours_Å": {"Hf–Pd": 2.73, "Pd–Pd": 2.82}, "neighbours": {"Hf1": "10 Pd (8 at 2.80 and 2 at 2.96 Å) and 4 Hf at 3.43 Å", "Hf2": "9 Pd (4 at 2.73, 1 at 2.81 and 4 at 2.92 Å) and 5 Hf (1 at 3.27 and 4 at 3.43 Å)", "Pd1": "6 Pd (2 at 2.90 and 4 at 3.43 Å) and 8 Hf at 2.92 Å", "Pd2": "5 Hf (4 at 2.73 and 1 at 2.96 Å) and 5 Pd (4 at 2.88 and 1 at 2.90 Å)", "Pd3": "5 Hf (4 at 2.80 and 1 at 2.81 Å) and 5 Pd (1 at 2.82 and 4 at 2.88 Å)"}, "lowest_mixture_of_other_formulas": [{"formula": "Hf2Pd3", "space_group": "I4/mmm", "share_of_atoms": 0.833, "formation_energy_eV_per_atom": -0.773, "structure_is_by_analogy": true}, {"formula": "HfPd3", "space_group": "P6_3/mmc", "share_of_atoms": 0.167, "formation_energy_eV_per_atom": -0.881, "structure_is_from": "the Materials Project"}], "energy_above_that_mixture_meV_per_atom": -6}, "structure": {"cell": {"a": 3.425, "c": 11.71}, "sites": [["Hf", "1a", 0, 0, 0], ["Hf", "2h", 0.5, 0.5, 0.3603], ["Pd", "1b", 0, 0, 0.5], ["Pd", "2g", 0, 0, 0.2528], ["Pd", "2h", 0.5, 0.5, 0.1204]], "relaxed_in": "r²SCAN", "before_relaxation": {"source": "a calculated one, made by putting other elements into a structure from the Materials Project or the Crystallography Open Database and relaxing it with the learned potential PET-OMat", "space_group": "P4/mmm", "cell": {"a": 3.445, "c": 11.784}, "sites": [["Hf", "1a", 0, 0, 0], ["Hf", "2h", 0.5, 0.5, 0.3606], ["Pd", "1b", 0, 0, 0.5], ["Pd", "2g", 0, 0, 0.2536], ["Pd", "2h", 0.5, 0.5, 0.1198]]}}, "notes_on_the_results": {"notes": ["The relaxed crystal is itself among the listed phases, one built by analogy with a form of Ti₃Pd₅.", "No lower state came from starting with parallel or opposed spins."]}, "run_times": {"relaxation_and_ground_state": ["The learned potential PET-MAD, first guess at the structure, which DFT may not use (8 atoms): 9 s on 4 vCPUs (AMD EPYC).", "r²SCAN single point, 10 runs: from 10 s (8 atoms, 256 k-points, light settings) to 49 s (16 atoms, 128 k-points, spin-polarised, light settings) on 4 vCPUs (AMD EPYC), summing to 3.7 min.", "r²SCAN single point (16 atoms, 128 k-points, spin-polarised, light settings): 17 s on 16 vCPUs (AMD EPYC).", "r²SCAN relaxation (8 atoms, 256 k-points, 4 steps): 17 s on 4 vCPUs (AMD EPYC).", "r²SCAN single point with band energies (8 atoms, 324 k-points, bands at 175 k-points): 34 s on 4 vCPUs (AMD EPYC).", "r²SCAN single point with density of states (8 atoms, 144 k-points, 1,152-point k-mesh for the density of states): 20 s on 4 vCPUs (AMD EPYC).", "r²SCAN+SOC single point with density of states (8 atoms, 144 k-points, 1,152-point k-mesh for the density of states): 23 s on 16 vCPUs (AMD EPYC).", "Together these used 31 vCPU-minutes."]}}